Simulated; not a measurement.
{"formula": "Rb2PbCoO4", "space_group": "I-4", "property": "refractive index and optical absorption", "method": {"name": "r²SCAN+U by independent particles, moved to HSE06's gap, without excitons, local fields, phonons or spin–orbit coupling", "program": "dft", "known_error": "We have no test on magnets, and in our tests on 54 other crystals with direct gaps over 1.2 eV, it missed the refractive index measured below the gap by 3% on average."}, "notes": ["HSE06 can hold up moments and open a false gap in a compound that is really a metal, as many with one d electron or a mixed valence are.", "The onsets share the error of HSE06's gap. In our tests on 44 magnetic insulators of 3d metals, HSE06 missed the measured gap, mostly an edge of absorption, by 0.7 eV on average, and was usually too wide.", "The remaining notes are on the crystal's structure and ground state.", "In our tests on oxides, the gap in r²SCAN with a U missed measured ones by 0.5 eV on average, and was about as often too wide as too narrow.", "r²SCAN+U can choose the wrong magnetic order, or give one to a crystal that really has none."], "caution": "Some of these results are doubtful; see the notes after them.", "structure": {"cell": {"a": 6.192, "c": 7.636}, "sites": [["Rb", "2a", 0, 0, 0], ["Rb", "2c", 0, 0.5, 0.25], ["Pb", "2b", 0, 0, 0.5], ["Co", "2d", 0, 0.5, 0.75], ["O", "8g", 0.143, 0.2525, 0.6414]], "relaxed_in": "r²SCAN+U (U = 2.3 eV on Co)", "starting_structure": "a calculated one from the Alexandria database"}, "values": {"refractive_index_at_long_wavelengths": 2.12, "electronic_permittivity": 4.51, "refractive_index_at_589_nm": 2.43, "refractive_index_at_589_nm_by_polarisation": {"across c": 2.57, "along c": 2.15}, "birefringence_at_long_wavelengths": 0.037, "birefringence_at_589_nm": 0.423, "abbe_number": null, "onset_of_direct_absorption_at_1_per_μm_eV": 1.41, "onset_above_band_gap_eV": 0.26, "onset_of_direct_absorption_at_10_per_μm_eV": 2.3, "direct_absorption_at_589_nm_per_μm": 6.4, "efficiency_of_an_ideal_solar_cell_0.5_μm_thick_by_direct_absorption_percent": 24.3}, "ground_state": {"method": "r²SCAN+U", "program": "dft", "energy_above_hull_meV_per_atom": 47, "magnetic_order": "ferromagnetic"}, "notes_on_the_results": {"notes": ["Every transition is moved up by 0.78 eV, which makes the least direct gap 1.37 eV, as in HSE06. The band gap in HSE06 is 1.15 eV, and without a phonon or the flip of a spin nothing is absorbed between the two.", "The transition across r²SCAN+U's least direct gap, at Γ, is weak: its Kane energy 2|p|²/m is 0.75 eV, as a mean over polarisations (0.00 across c and 2.2 along c). The first transition at that point whose mean Kane energy is 1 eV or more lies 0.85 eV higher.", "Some polarisation reaches 1 per μm at 1.37 eV, and at 1.81 eV all of them do, a spread of 0.44 eV. By axis, it is first reached at 1.81 eV across c and 1.37 eV along c.", "Up to 8 eV, the mean ε₂, smoothed by 0.1 eV, has peaks of 3.7 at 2.5 eV, 2.8 at 4.1 eV and 2.8 at 6.7 eV.", "Light of 589 nm lies above the direct gap, so the index there is the real part of a complex one, which we haven't tested and which can change fast with the wavelength. The mean index doesn't rise from 656 nm to 486, where it is 2.39 and 2.18, so it has no Abbe number.", "Sunlight (AM1.5G) offers 42.3 mA/cm² above the band gap of 1.15 eV, of which a film 500 nm thick on a mirror, with no reflection at its front, absorbs 31.0 by direct transitions. With only the radiative loss of a perfect absorber with that gap, a film's efficiency would be 24.3%. That is as uncertain as the absorption near the edge.", "The shift exceeds the gap that it corrects, so the strength of the absorption near the edge is uncertain. Where that absorption is strong, the index is uncertain too, even at long wavelengths. In a magnet one shift for all transitions is crude, and those within an ion's own shell, which colour many such crystals, are missing. If p, d or f levels of Pb form a band edge, spin–orbit coupling mixes them, which can brighten a weak or forbidden transition, though not one that parity forbids, and can shrink the spread between polarisations."]}, "run_times": {"this_property": ["HSE06 single point (8 atoms, 4×4×4 k-mesh, spin-polarised): 32 s on 16 vCPUs (Intel Xeon).", "r²SCAN+U single point with independent-particle optics (8 atoms, 360 k-points, 73 bands, k·p interpolation between the k-points, spin-polarised): 3.0 min on 4 vCPUs (Intel Xeon).", "r²SCAN+U single point with independent-particle optics (8 atoms, 360 k-points, 1 k-point for the optics, 17 empty bands, spin-polarised): 2.1 min on 4 vCPUs (Intel Xeon).", "Together these used 29 vCPU-minutes."]}}